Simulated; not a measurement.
{"formula": "LiSr3MoO6", "space_group": "C2/c", "property": "a calculation that gave no result", "of": {"calculation": "magnetocrystalline anisotropy", "settings": {"functional": "r2SCAN", "self-consistent": false}}, "method": {"name": "magnetocrystalline anisotropy, for the crystal as relaxed in r²SCAN+U (U = 2.7 eV on Mo)", "program": "dft"}, "notes": ["The remaining notes are on the crystal's structure and ground state.", "The gap in r²SCAN+U may be too narrow, but a U on Mo or W can also open a gap in a crystal that is really a metal.", "r²SCAN+U can choose the wrong magnetic order, or give one to a crystal that really has none.", "A U can give moments to a compound with one d electron that really has none, as it does the metal SrVO₃, and VO₂, whose ions really pair.", "With a U, an order of the d orbitals can distort a crystal far more than it really does."], "structure": {"cell": {"a": 9.443, "b": 9.795, "c": 6.598, "beta": 93.95}, "sites": [["Li", "4e", 0, 0.7389, 0.25], ["Sr", "4e", 0, 0.3945, 0.25], ["Sr", "8f", 0.1748, 0.0699, 0.3941], ["Mo", "4c", 0.25, 0.25, 0], ["O", "8f", 0.0654, 0.1526, 0.0398], ["O", "8f", 0.1363, 0.4164, 0.9124], ["O", "8f", 0.2388, 0.1889, 0.7237]], "relaxed_in": "r²SCAN+U (U = 2.7 eV on Mo)", "starting_structure": "a guess, made by putting other elements into another crystal's structure, and relaxing or resizing it with learned potentials"}, "ground_state": {"method": "r²SCAN+U", "program": "dft", "energy_above_hull_meV_per_atom": 0, "magnetic_order": "ferromagnetic"}, "notes_on_the_results": {"notes": ["The anisotropy is not settled, since second variation couldn't be solved, and self-consistent runs alone aren't made for an order of so low a symmetry. The finest k-mesh has 54 points, with a smearing of 0.05 eV.", "The remaining notes are on the crystal's structure and ground state.", "The crystal's relaxation began in space group R-3c with 22 atoms in the primitive cell, and didn't keep that symmetry."]}, "run_times": {"this_calculation": ["r²SCAN single point with force-theorem magnetic anisotropy, stopped by an error (22 atoms, 32 k-points, spin-polarised): 22 s on 16 vCPUs (AMD EPYC).", "r²SCAN single point (22 atoms, 32 k-points, spin-polarised): 1.7 min on 4 vCPUs (Intel Xeon).", "r²SCAN single point (22 atoms, 54 k-points, spin-polarised): 32 s on 16 vCPUs (Intel Xeon).", "pymatgen, Ewald sums of magnetic dipoles: 1 s on 4 vCPUs (AMD EPYC).", "Together these used 21 vCPU-minutes."]}}